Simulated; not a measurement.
{"material": "amorphous SiO₂/largely crystalline HfO₂ with an oxide layer of 50% Eu and 50% Zr", "family": "dipole layers between amorphous silica and largely crystalline hafnia", "design": {"dopant": "Zr", "codopant": "Eu", "share": 50}, "added_cations_1e14_per_cm2": {"Eu": 3.63, "Zr": 3.63}, "method": "Learned potentials made this structure. NEP89 quenched the two films, and PET-MAD relaxed them, and then, with every mass set to 25 u, melted the middle of the stack at 5000 K, held it at 3200 K for 4.5 ps, cooled it to 1400 K in 9 ps and then to 100 K, and relaxed it. r²SCAN in VASP at 420 eV (PAW, Γ point, dipole correction) then relaxed it for up to 12 steps, towards 0.12 eV/Å. Atoms tagged 0 stayed where the potentials put them, and those tagged 2 moved as one body. A threshold shift is the vacuum step of a blank, which is the same stack with a layer of HfO₂, less this stack's. The learned potential is poor for open 4f shells, so it melted Y in place of Eu, and only the DFT relaxation tells the two apart. There Eu is trivalent, with its 4f electrons held in the core, so their levels are left out of the gap. Our DFT code has no PAW file of Eu, Gd or Yb with 4f in the core, so VASP calculated these cells. The undoped ones are our DFT code's.", "check_against_measurements": "This method missed its check: for six elements, differences between mean shifts were 0.32 V off, where 0.25 was allowed and predicting no change gives 0.44. That supports a large change's direction, and not its size. The other quantities are unchecked. No measured shift was compared for Eu. No measured shift was compared for Zr.", "limits": "There is no silicon channel, gate metal or fixed charge, and the layer was put at the interface by hand. The potentials have no explicit long-range electrostatics. PET-MAD's energies favour large dipoles more than r²SCAN's do, so it probably exaggerates differences between layers. The slab's free faces can set its gap. The melt's height is fixed by an assumed volume for each oxide, which the added thickness mostly repeats.", "note": "This is one small glass. Its step scatters from glass to glass by 0.6 to 1.2 V, depending on the layer, so only the mean of many is a prediction. A state's shares are of its weight inside VASP's PAW spheres, and another division would give other shares.", "zero_of_the_shifts": "The blank only adds HfO₂ to HfO₂, which should shift nothing, yet its vacuum step lies 0.26 ± 0.05 V from that of the stack with no layer, for an unknown cause. So the zero of these shifts is unsure by about that much, and those from the blank were mostly more negative than the measured ones.", "threshold_shift_of_all_cells_V": {"mean": -0.274, "standard_error": 0.07, "cells": 127, "mean_from_the_stack_with_no_layer": -0.013}, "r2SCAN": {"vacuum_step_hafnia_less_silica_eV": -1.248, "slab_gap_eV": 4.353, "highest_filled_state_shares": {"O": 0.92, "Si": 0.0, "Hf": 0.05, "Zr": 0.0, "Eu": 0.02}, "lowest_empty_state_shares": {"O": 0.15, "Si": 0.0, "Hf": 0.26, "Zr": 0.4, "Eu": 0.18}, "threshold_shift_V": -0.676, "largest_force_left_eV_per_angstrom": 0.6, "dopants": {"Eu": {"effective_coordination_number": 5.75, "oxygen_bond_angstrom": 2.357, "share_of_its_oxygens_on_Si": 0.45, "share_of_its_oxygens_on_Hf": 0.5}, "Zr": {"effective_coordination_number": 5.24, "oxygen_bond_angstrom": 2.084, "share_of_its_oxygens_on_Si": 0.25, "share_of_its_oxygens_on_Hf": 0.7}}, "Si_O_Si_bridges": 42, "oxygens_on_one_Si": 12, "O_O_bonds": 0}, "structure_from_the_learned_potentials": {"cell_angstrom": [10.5, 10.5, 29.0], "elements": "O O O O O Si O Si O O O O Si O Si O Si O Si O O O O Si O Si Si Si O Si O O O Si O Si Si O Si Si O O Si O O Si O Si O O O O O O O Si Si O O O O Si O O O O O O Si O O Si O O O O Hf O Hf Hf Hf Hf O O O O O O O Hf O O O O O O Hf O Hf Hf O O O O O O Hf O O O O Hf O Hf O O O Hf O Hf O O O O Hf O O O O O Hf Hf Hf O O Hf Hf O O Hf O Hf Hf Hf O O O O Zr O Zr O O O Eu O Eu O O O O Zr Zr Eu O Eu", "tags": "1110100010101001100111111110100100011111110100100011001110100000010000101121112222212122212111212212111121221121212122222211221222121111121121121111111111111111111111", "positions_angstrom": [[3.898, 2.012, 10.018], [2.52, 7.756, 9.856], [8.067, 4.356, 12.751], [7.817, 4.798, 7.931], [8.136, 6.838, 11.762], [1.522, 1.25, 6.181], [5.402, 3.393, 7.674], [4.64, 0.647, 6.312], [6.086, 9.832, 12.961], [2.52, 8.545, 5.361], [4.096, 4.764, 9.679], [1.077, 5.396, 6.661], [4.346, 0.594, 9.36], [9.558, 6.74, 7.892], [8.636, 4.002, 6.775], [9.63, 0.703, 9.14], [2.788, 7.699, 11.453], [3.071, 0.876, 6.066], [10.462, 2.067, 8.534], [3.764, 8.902, 11.957], [4.336, 5.213, 14.233], [7.584, 7.005, 9.292], [4.113, 1.544, 12.678], [8.927, 5.402, 11.802], [9.455, 1.247, 11.606], [0.405, 8.89, 12.759], [5.306, 9.356, 11.644], [1.106, 8.886, 6.078], [9.543, 8.322, 13.472], [4.436, 5.568, 5.679], [0.708, 10.421, 5.618], [0.335, 2.842, 9.909], [4.964, 9.688, 5.678], [10.241, 6.297, 6.473], [1.336, 2.779, 5.575], [6.09, 7.197, 18.963], [4.098, 4.886, 11.279], [8.176, 9.361, 10.541], [3.23, 2.113, 11.513], [9.419, 10.413, 10.564], [5.565, 4.782, 11.858], [9.206, 5.102, 10.206], [2.011, 4.146, 6.207], [1.439, 7.725, 12.305], [1.316, 8.785, 7.705], [4.153, 4.334, 8.159], [1.777, 1.378, 11.449], [5.995, 3.208, 6.15], [0.04, 7.7, 5.695], [4.352, 5.691, 7.3], [0.103, 9.561, 11.277], [9.337, 8.32, 16.148], [7.597, 3.036, 6.044], [9.241, 5.176, 5.806], [2.99, 10.222, 9.226], [0.365, 2.158, 11.395], [7.518, 7.844, 10.653], [9.753, 3.099, 7.516], [5.976, 8.005, 11.056], [5.626, 4.54, 5.285], [3.855, 8.33, 7.599], [4.02, 8.399, 5.97], [4.667, 7.1, 5.234], [5.421, 1.825, 5.546], [1.115, 1.322, 7.726], [5.354, 10.42, 10.418], [2.792, 3.655, 7.56], [5.012, 0.698, 7.896], [2.661, 8.774, 8.622], [3.067, 4.83, 5.165], [3.007, 3.738, 11.821], [8.626, 5.834, 8.861], [6.82, 1.198, 14.847], [5.808, 3.341, 20.01], [2.263, 2.158, 23.833], [3.75, 6.766, 16.381], [3.91, 8.797, 16.653], [5.784, 6.126, 20.185], [7.512, 8.556, 23.406], [2.261, 5.97, 22.311], [0.512, 8.557, 23.409], [0.513, 3.306, 23.408], [7.513, 7.083, 22.018], [9.691, 8.952, 18.766], [0.512, 9.808, 21.824], [9.328, 0.609, 20.192], [0.513, 1.834, 22.019], [5.763, 7.411, 23.832], [0.513, 4.557, 21.826], [6.798, 2.176, 16.61], [9.26, 9.85, 23.78], [4.542, 2.313, 16.342], [0.937, 6.546, 14.874], [2.387, 5.469, 20.134], [9.261, 2.158, 23.832], [7.798, 3.582, 18.007], [4.013, 8.556, 23.41], [7.511, 1.833, 22.018], [3.768, 9.577, 19.84], [5.762, 5.969, 22.31], [7.078, 6.213, 18.104], [4.77, 8.048, 18.578], [7.135, 0.64, 17.799], [7.29, 8.297, 19.179], [2.262, 7.409, 23.835], [0.248, 3.57, 18.414], [5.761, 0.72, 22.308], [9.262, 7.409, 23.834], [3.98, 10.414, 18.033], [2.365, 0.58, 20.189], [4.01, 4.556, 21.827], [0.628, 10.084, 19.539], [7.512, 9.807, 21.823], [1.8, 6.446, 16.613], [4.01, 9.806, 21.825], [4.703, 4.941, 18.027], [2.26, 9.851, 23.783], [2.261, 0.721, 22.309], [0.512, 7.084, 22.019], [9.262, 0.721, 22.307], [5.762, 2.16, 23.833], [5.761, 4.601, 23.785], [2.053, 8.646, 19.546], [9.11, 5.676, 20.04], [7.512, 3.305, 23.409], [4.012, 1.834, 22.02], [1.804, 8.453, 16.592], [4.012, 7.082, 22.022], [7.51, 4.556, 21.825], [2.259, 4.6, 23.785], [7.219, 4.601, 19.597], [9.262, 5.97, 22.31], [8.985, 7.297, 17.957], [2.979, 0.099, 15.709], [5.703, 0.165, 20.221], [2.87, 1.371, 17.378], [4.011, 4.142, 19.67], [9.262, 4.599, 23.782], [2.974, 2.822, 18.721], [0.442, 9.822, 15.759], [5.762, 9.851, 23.782], [0.518, 4.999, 19.669], [9.541, 3.908, 16.876], [4.012, 3.305, 23.41], [3.345, 6.223, 11.782], [8.739, 2.333, 16.085], [10.141, 4.128, 14.926], [0.415, 6.378, 18.171], [9.38, 6.5, 14.573], [0.295, 3.064, 12.7], [6.272, 5.226, 13.728], [10.226, 5.707, 12.71], [9.022, 5.808, 16.5], [5.471, 9.231, 15.587], [8.99, 2.339, 13.946], [6.381, 4.035, 15.384], [4.73, 0.603, 14.429], [0.98, 0.466, 17.545], [7.341, 6.842, 14.387], [9.414, 0.248, 14.816], [2.295, 4.461, 15.975], [7.557, 10.305, 19.53], [4.345, 4.498, 16.117], [7.609, 9.382, 14.625], [1.169, 9.743, 13.896], [1.505, 4.704, 13.71]]}, "structure_after_r2SCAN": {"cell_angstrom": [10.5, 10.5, 29.0], "elements": "O O O O O Si O Si O O O O Si O Si O Si O Si O O O O Si O Si Si Si O Si O O O Si O Si Si O Si Si O O Si O O Si O Si O O O O O O O Si Si O O O O Si O O O O O O Si O O Si O O O O Hf O Hf Hf Hf Hf O O O O O O O Hf O O O O O O Hf O Hf Hf O O O O O O Hf O O O O Hf O Hf O O O Hf O Hf O O O O Hf O O O O O Hf Hf Hf O O Hf Hf O O Hf O Hf Hf Hf O O O O Zr O Zr O O O Eu O Eu O O O O Zr Zr Eu O Eu", "tags": "1110100010101001100111111110100100011111110100100011001110100000010000101121112222212122212111212212111121221121212122222211221222121111121121121111111111111111111111", "positions_angstrom": [[3.831, 2.05, 9.95], [2.568, 7.735, 9.839], [8.077, 4.488, 12.685], [7.817, 4.798, 7.931], [8.078, 6.942, 11.764], [1.522, 1.25, 6.181], [5.402, 3.393, 7.674], [4.64, 0.647, 6.312], [6.078, 9.923, 13.027], [2.52, 8.545, 5.361], [4.135, 4.785, 9.685], [1.077, 5.396, 6.661], [4.336, 0.62, 9.356], [9.558, 6.74, 7.892], [8.636, 4.002, 6.775], [9.57, 0.767, 9.1], [2.809, 7.745, 11.438], [3.071, 0.876, 6.066], [10.462, 2.067, 8.534], [3.781, 8.924, 11.96], [4.621, 5.894, 14.46], [7.564, 7.009, 9.288], [4.193, 1.5, 12.548], [8.947, 5.559, 11.811], [9.471, 1.318, 11.572], [0.487, 9.065, 12.652], [5.311, 9.462, 11.697], [1.106, 8.886, 6.078], [9.62, 8.624, 13.428], [4.436, 5.568, 5.679], [0.708, 10.421, 5.618], [0.366, 2.879, 9.866], [4.964, 9.688, 5.678], [10.241, 6.297, 6.473], [1.336, 2.779, 5.575], [6.468, 7.836, 18.999], [4.111, 4.931, 11.282], [8.186, 9.415, 10.486], [3.244, 2.14, 11.482], [9.409, 10.485, 10.521], [5.54, 4.925, 11.955], [9.25, 5.2, 10.231], [2.011, 4.146, 6.207], [1.428, 7.814, 12.229], [1.316, 8.785, 7.705], [4.153, 4.334, 8.159], [1.766, 1.469, 11.494], [5.995, 3.208, 6.15], [0.04, 7.7, 5.695], [4.352, 5.691, 7.3], [0.148, 9.657, 11.149], [9.32, 8.578, 16.142], [7.597, 3.036, 6.044], [9.241, 5.176, 5.806], [2.994, 10.219, 9.232], [0.364, 2.256, 11.371], [7.49, 7.917, 10.608], [9.753, 3.099, 7.516], [5.968, 8.119, 11.048], [5.626, 4.54, 5.285], [3.855, 8.33, 7.599], [4.02, 8.399, 5.97], [4.667, 7.1, 5.234], [5.421, 1.825, 5.546], [1.115, 1.322, 7.726], [5.345, 10.507, 10.446], [2.792, 3.655, 7.56], [5.012, 0.698, 7.896], [2.661, 8.774, 8.622], [3.067, 4.83, 5.165], [3.073, 3.758, 11.843], [8.626, 5.834, 8.861], [6.876, 1.422, 14.848], [6.038, 3.913, 20.173], [2.552, 2.782, 23.73], [3.798, 6.996, 16.928], [3.918, 9.034, 17.037], [6.028, 6.694, 20.095], [7.801, 9.18, 23.303], [2.55, 6.593, 22.208], [0.801, 9.181, 23.306], [0.802, 3.929, 23.305], [7.802, 7.706, 21.915], [10.014, 9.484, 18.7], [0.8, 10.431, 21.721], [9.654, 1.199, 20.088], [0.802, 2.458, 21.916], [6.052, 8.034, 23.729], [0.802, 5.181, 21.723], [6.901, 2.509, 16.557], [9.549, 10.474, 23.677], [4.69, 2.773, 16.237], [1.088, 6.883, 14.758], [2.662, 6.042, 20.059], [9.55, 2.782, 23.729], [7.965, 3.921, 17.967], [4.302, 9.179, 23.307], [7.8, 2.457, 21.915], [4.16, 10.497, 19.695], [6.05, 6.593, 22.207], [7.345, 6.886, 17.995], [5.202, 8.78, 18.699], [7.328, 0.973, 17.708], [7.717, 8.806, 19.332], [2.551, 8.033, 23.732], [0.516, 4.08, 18.308], [6.05, 1.344, 22.205], [9.551, 8.033, 23.731], [4.039, 11.089, 17.74], [2.635, 1.245, 20.106], [4.299, 5.179, 21.724], [0.949, 10.611, 19.417], [7.8, 10.43, 21.72], [1.887, 6.783, 16.522], [4.299, 10.429, 21.722], [5.457, 5.159, 18.04], [2.548, 10.474, 23.68], [2.55, 1.344, 22.206], [0.801, 7.707, 21.916], [9.551, 1.345, 22.204], [6.051, 2.784, 23.73], [6.05, 5.225, 23.682], [2.568, 9.363, 19.188], [9.392, 6.191, 19.878], [7.801, 3.929, 23.306], [4.301, 2.457, 21.917], [2.018, 8.907, 16.328], [4.301, 7.706, 21.919], [7.799, 5.18, 21.722], [2.548, 5.224, 23.682], [7.358, 5.089, 19.412], [9.551, 6.594, 22.207], [9.291, 7.768, 18.002], [2.469, 1.301, 15.416], [6.03, 0.867, 20.105], [2.904, 2.114, 17.267], [4.326, 4.781, 19.634], [9.55, 5.223, 23.679], [3.273, 3.571, 18.582], [0.917, 10.524, 15.478], [6.051, 10.475, 23.679], [0.804, 5.5, 19.576], [9.689, 4.172, 16.856], [4.301, 3.929, 23.307], [3.261, 6.223, 11.797], [8.808, 2.631, 16.047], [10.209, 4.436, 14.907], [0.783, 6.977, 18.198], [9.527, 6.845, 14.676], [0.267, 3.292, 12.57], [6.408, 5.573, 13.699], [10.189, 5.956, 12.745], [9.451, 6.13, 16.661], [5.171, 9.501, 15.704], [8.964, 2.631, 13.876], [6.559, 4.355, 15.313], [4.712, 0.839, 14.491], [1.175, 1.074, 17.624], [7.536, 7.104, 14.41], [9.673, 0.588, 14.764], [2.5, 4.854, 15.968], [7.938, 10.824, 19.473], [4.583, 4.953, 16.203], [7.812, 9.678, 14.711], [1.377, 9.968, 13.647], [1.531, 4.947, 13.594]]}, "run_times": ["melt and quench of 2 cells with the learned potential PET-MAD, 64 runs (166 atoms): 3,130 to 5,239 s each on 4 vCPUs (AMD EPYC, Intel Xeon).", "r²SCAN relaxation in VASP, 128 runs (166 atoms): 823 to 12,157 s each on 16 vCPUs (AMD EPYC, Intel Xeon).", "HSE06 single point in VASP, 4 runs (166 atoms): 1,653 to 2,322 s each on 16 vCPUs (AMD EPYC, Intel Xeon)."]}